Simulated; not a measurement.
{"formula": "LaH2", "space_group": "Fm-3m", "property": "magnetic order and moments", "units": {"net spin moment": "μB per formula unit"}, "notes": ["The measured volume is a single paper's, mostly at room temperature, and other papers' can differ from it by 1 or 2%.", "A ground state's magnetic order is among collinear orders.", "A ground state's net spin moment is of the spins alone.", "A hybrid's magnetic order is among a few collinear orders from r²SCAN's search.", "The starting structure is a measured one from the Crystallography Open Database, with 3 atoms in the primitive cell.", "Each ground state has the lowest of a few collinear magnetic orders, which needn't be the real crystal's.", "A method without structure_from relaxed the crystal itself. Its time sums all of its runs on this crystal, with any search of magnetic orders. A method with structure_from starts from that ground state, whose runs its time leaves out, and so does one with relaxed_again_from, which then relaxes the crystal by its own method. Runs on elements and free atoms, which many crystals share, are mostly left out too. Machines differ, so like runs' times can differ severalfold. K-points are counted before symmetry."], "calculated": {"the local density approximation": [{"method": "LDA", "program": "our DFT code", "values": {"magnetic order": "none", "net spin moment": 0.0}, "volume_above_measured_percent": -5.3, "vCPU_hours": 0.037, "longest_run": "Our DFT code, LDA relaxation (3 atoms, 17×17×17 k-mesh, 5 steps): 8 s on 4 vCPUs (Intel Xeon)"}], "GGAs": [{"method": "AM05", "program": "VASP 6.6.1", "values": {"magnetic order": "none", "net spin moment": 0.0}, "volume_above_measured_percent": -2.7}, {"method": "BLYP", "program": "our DFT code", "values": {"magnetic order": "none", "net spin moment": 0.0}, "volume_above_measured_percent": 4.2, "vCPU_hours": 0.034, "longest_run": "Our DFT code, BLYP relaxation (3 atoms, 16×16×16 k-mesh, 4 steps): 7 s on 4 vCPUs (AMD EPYC)"}, {"method": "PBE", "program": "VASP 6.6.1", "values": {"magnetic order": "none", "net spin moment": 0.0}, "volume_above_measured_percent": 0.1}, {"method": "PBE", "program": "our DFT code", "values": {"magnetic order": "none", "net spin moment": 0.0}, "volume_above_measured_percent": 0.1, "vCPU_hours": 0.037, "longest_run": "Our DFT code, PBE relaxation (3 atoms, 17×17×17 k-mesh, 5 steps): 8 s on 4 vCPUs (Intel Xeon)"}, {"method": "PBEsol", "program": "our DFT code", "values": {"magnetic order": "none", "net spin moment": 0.0}, "volume_above_measured_percent": -3.3, "vCPU_hours": 0.032, "longest_run": "Our DFT code, PBEsol relaxation (3 atoms, 17×17×17 k-mesh, 2 steps): 5 s on 4 vCPUs (AMD EPYC)"}, {"method": "PBEsol", "program": "VASP 6.6.1", "values": {"magnetic order": "none", "net spin moment": 0.0}, "volume_above_measured_percent": -3.3}, {"method": "revPBE", "program": "our DFT code", "values": {"magnetic order": "none", "net spin moment": 0.0}, "volume_above_measured_percent": 1.9, "vCPU_hours": 0.056, "longest_run": "Our DFT code, revPBE relaxation (3 atoms, 17×17×17 k-mesh, 3 steps): 6 s on 4 vCPUs (AMD EPYC)"}, {"method": "RPBE", "program": "our DFT code", "values": {"magnetic order": "none", "net spin moment": 0.0}, "volume_above_measured_percent": 2.6, "vCPU_hours": 0.051, "longest_run": "Our DFT code, RPBE relaxation (3 atoms, 17×17×17 k-mesh, 2 steps): 6 s on 4 vCPUs (Intel Xeon)"}], "GGAs with dispersion forces": [{"method": "BEEF-vdW", "program": "VASP 6.6.1", "values": {"magnetic order": "none", "net spin moment": 0.0}, "volume_above_measured_percent": 1.4}, {"method": "optB86b-vdW", "program": "VASP 6.6.1", "values": {"magnetic order": "none", "net spin moment": 0.0}, "volume_above_measured_percent": -1.5}, {"method": "optB88-vdW", "program": "VASP 6.6.1", "values": {"magnetic order": "none", "net spin moment": 0.0}, "volume_above_measured_percent": -0.4}, {"method": "PBE+D3", "program": "our DFT code", "values": {"magnetic order": "none", "net spin moment": 0.0}, "volume_above_measured_percent": -3.0, "vCPU_hours": 0.038, "longest_run": "Our DFT code, PBE+D3 relaxation (3 atoms, 17×17×17 k-mesh, 5 steps): 8 s on 4 vCPUs (AMD EPYC)"}, {"method": "rev-vdW-DF2", "program": "VASP 6.6.1", "values": {"magnetic order": "none", "net spin moment": 0.0}, "volume_above_measured_percent": -1.3}, {"method": "revPBE+D3", "program": "our DFT code", "values": {"magnetic order": "none", "net spin moment": 0.0}, "volume_above_measured_percent": -4.0, "vCPU_hours": 0.061, "longest_run": "Our DFT code, revPBE+D3 relaxation (3 atoms, 17×17×17 k-mesh, 5 steps): 8 s on 4 vCPUs (Intel Xeon)"}, {"method": "rVV10", "program": "VASP 6.6.1", "values": {"magnetic order": "none", "net spin moment": 0.0}, "volume_above_measured_percent": 1.6}, {"method": "vdW-DF-cx", "program": "VASP 6.6.1", "values": {"magnetic order": "none", "net spin moment": 0.0}, "volume_above_measured_percent": -2.6}, {"method": "vdW-DF2", "program": "VASP 6.6.1", "values": {"magnetic order": "none", "net spin moment": 0.0}, "volume_above_measured_percent": 6.3}, {"method": "vdW-DF3-opt2", "program": "VASP 6.6.1", "values": {"magnetic order": "none", "net spin moment": 0.0}, "volume_above_measured_percent": -1.7}], "meta-GGAs": [{"method": "LAK", "program": "VASP 6.6.1", "qualified_as": {"magnetic order": "undecided"}, "values": {"magnetic order": "ferromagnetic", "net spin moment": 0.11}, "volume_above_measured_percent": 4.5}, {"method": "MS2", "program": "VASP 6.6.1", "values": {"magnetic order": "none", "net spin moment": 0.0}, "volume_above_measured_percent": -1.4}, {"method": "revTPSS", "program": "VASP 6.6.1", "values": {"magnetic order": "none", "net spin moment": 0.0}, "volume_above_measured_percent": -0.8}, {"method": "r²SCAN", "program": "our DFT code", "values": {"magnetic order": "none", "net spin moment": 0.0}, "volume_above_measured_percent": 0.4, "vCPU_hours": 0.039, "longest_run": "Our DFT code, r²SCAN relaxation (3 atoms, 17×17×17 k-mesh, 5 steps): 10 s on 4 vCPUs (AMD EPYC)"}, {"method": "r²SCAN", "program": "VASP 6.6.1", "values": {"magnetic order": "none", "net spin moment": 0.0}, "volume_above_measured_percent": 0.4}, {"method": "r²SCAN", "program": "ABINIT 10.8.3", "values": {"magnetic order": "none", "net spin moment": 0.0}, "volume_above_measured_percent": 0.8}, {"method": "r²SCAN+D3", "program": "our DFT code", "values": {"magnetic order": "none", "net spin moment": 0.0}, "volume_above_measured_percent": -1.0, "vCPU_hours": 0.041, "longest_run": "Our DFT code, r²SCAN+D3 relaxation (3 atoms, 17×17×17 k-mesh, 5 steps): 9 s on 4 vCPUs (Intel Xeon)"}, {"method": "r²SCAN+D4", "program": "our DFT code", "values": {"magnetic order": "none", "net spin moment": 0.0}, "volume_above_measured_percent": -1.2, "vCPU_hours": 0.04, "longest_run": "Our DFT code, r²SCAN+D4 relaxation (3 atoms, 17×17×17 k-mesh, 5 steps): 9 s on 4 vCPUs (Intel Xeon)"}, {"method": "r²SCAN+rVV10", "program": "our DFT code", "values": {"magnetic order": "none", "net spin moment": 0.0}, "volume_above_measured_percent": -0.6, "vCPU_hours": 0.044, "longest_run": "Our DFT code, r²SCAN+rVV10 relaxation (3 atoms, 17×17×17 k-mesh, 5 steps): 9 s on 4 vCPUs (AMD EPYC)"}, {"method": "SCAN", "program": "VASP 6.6.1", "values": {"magnetic order": "none", "net spin moment": 0.0}, "volume_above_measured_percent": -0.1}], "hybrid functionals": [{"method": "B3LYP", "program": "our DFT code", "values": {"magnetic order": "none", "net spin moment": 0.0}, "volume_above_measured_percent": 3.0, "vCPU_hours": 0.25, "longest_run": "Our DFT code, B3LYP relaxation (3 atoms, 8×8×8 k-mesh, 4 steps): 45 s on 16 vCPUs (Intel Xeon)"}, {"method": "HSE06", "program": "our DFT code", "values": {"magnetic order": "none", "net spin moment": 0.0}, "volume_above_measured_percent": -0.3, "vCPU_hours": 0.23, "longest_run": "Our DFT code, HSE06 relaxation (3 atoms, 8×8×8 k-mesh, 4 steps): 42 s on 16 vCPUs (Intel Xeon)"}, {"method": "HSE06", "program": "VASP 6.6.1", "values": {"magnetic order": "none", "net spin moment": 0.0}, "volume_above_measured_percent": -0.6}, {"method": "HSE06+D3", "program": "our DFT code", "values": {"magnetic order": "none", "net spin moment": 0.0}, "volume_above_measured_percent": -4.8, "vCPU_hours": 0.28, "longest_run": "Our DFT code, HSE06+D3 relaxation (3 atoms, 8×8×8 k-mesh, 5 steps): 52 s on 16 vCPUs (Intel Xeon)"}, {"method": "HSEsol", "program": "our DFT code", "values": {"magnetic order": "none", "net spin moment": 0.0}, "volume_above_measured_percent": -2.5, "vCPU_hours": 0.28, "longest_run": "Our DFT code, HSEsol relaxation (3 atoms, 8×8×8 k-mesh, 5 steps): 52 s on 16 vCPUs (AMD EPYC)"}, {"method": "PBE0", "program": "our DFT code", "values": {"magnetic order": "none", "net spin moment": 0.0}, "volume_above_measured_percent": -0.2, "vCPU_hours": 0.24, "longest_run": "Our DFT code, PBE0 relaxation (3 atoms, 8×8×8 k-mesh, 4 steps): 44 s on 16 vCPUs (Intel Xeon)"}, {"method": "r²SCAN0", "program": "our DFT code", "values": {"magnetic order": "none", "net spin moment": 0.0}, "volume_above_measured_percent": 0.4, "vCPU_hours": 0.11, "longest_run": "Our DFT code, r²SCAN0 relaxation (3 atoms, 8×8×8 k-mesh, 2 steps): 15 s on 16 vCPUs (AMD EPYC)"}, {"method": "r²SCANh", "program": "our DFT code", "values": {"magnetic order": "none", "net spin moment": 0.0}, "volume_above_measured_percent": 0.4, "vCPU_hours": 0.1, "longest_run": "Our DFT code, r²SCANh relaxation (3 atoms, 8×8×8 k-mesh, 2 steps): 12 s on 16 vCPUs (AMD EPYC)"}]}, "without_a_value": [{"methods": ["r²SCAN-L in VASP"], "why": "Our set-up doesn't run it."}, {"methods": ["OFR2 in VASP"], "why": "Our set-up doesn't run it."}]}